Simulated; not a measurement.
{"material": "amorphous Ti₇₀Si₃₀ oxide", "family": "optical oxide films and glasses", "design": {"base": "Ti", "second": "Si", "second_percent": 30, "third": null, "third_percent": 0, "fourth": null, "fourth_percent": 0}, "nominal_atomic_percent": {"O": 66.67, "Si": 10.0, "Ti": 23.33}, "method": "One cell of this glass, which learned potentials quenched from the melt and DFT then relaxed. One cell's values scatter about the glass's. Springs kept the hot anions from pairing. So fast a quench leaves more disorder than a real glass has, and the composition may really crystallise or unmix. VASP then calculated the cells in r²SCAN+rVV10 at one k-point, without spin. A cell counts as relaxed if no force is over 0.15 eV/Å. A learned potential proposes how the ions follow a strain or a field, and directions in which it slides are pinned. That can leave one cell's modulus a fifth too high. The moduli are Voigt's averages, an upper bound. Neighbours are counted within 1.32 times the cation's usual distance to its three nearest anions, and their means are over the cations. The mean bond length averages each kind of bond's median. The formation energy is from the elements' crystals and molecules, whose runs had their own cutoff and k-meshes, with no correction. The electrons' responses are plain r²SCAN's. The spectrum is of independent electrons on a finer mesh, with the empty bands raised by HSE06's shift. Tauc's line is fitted where α is 30,000 to 200,000 per cm, and no gap is given where it ends well below the cells' lowest transitions. The index is at 633 nm, from ε∞ in a finite field, with that spectrum's dispersion.", "check_against_measurements": {"summary": "Against measurements on dense films and bulk glasses of oxides and oxynitrides, this method's mean error, and its root-mean-square error in a change, were: density 1% low and 5% (45 cases); Young's modulus 18% low and 21% (29 cases); index 1% high and 3% (34 cases); dielectric constant κ 3% low and 37% (76 cases); Tauc gap 13% low and 23% (31 cases, and 1 with no value). Over amorphous materials of all sorts, they were 1% high and 2% for 50 bond lengths, and 1% high and 13% for 53 coordination numbers. No formation energy or thermal conductivity was compared.", "properties": {"density": {"bar": "met", "least_change_taken_as_resolved": "12%"}, "Young's modulus": {"bar": "missed, with an error in a change of 21% (23% among films), against a bar of 11% and 64% for predicting no change", "least_change_taken_as_resolved": "26%"}, "refractive index": {"bar": "missed, with an error in a change of 4.1% among films, against a bar of 3.5% and 19% for predicting no change", "least_change_taken_as_resolved": "7%"}, "dielectric constant κ": {"bar": "missed, with an error in a change of 37% (45% among films), against a bar of 15% and 90% for predicting no change", "least_change_taken_as_resolved": "57%"}, "Tauc gap": {"bar": "missed, with an error in a change of 23%, against a bar of 9% and 39% for predicting no change", "least_change_taken_as_resolved": "26%"}, "mean bond length": {"bar": "missed, with an error in a change of 2.7% among films, against a bar of 2% and 22% for predicting no change", "least_change_taken_as_resolved": "4%"}, "mean coordination number": {"bar": "missed, with an error in a change of 13% (15% among films), against a bar of 10% and 69% for predicting no change", "least_change_taken_as_resolved": "17%"}}}, "atoms_in_the_cell": {"O": 68, "Si": 10, "Ti": 24}, "density_g_per_cm3": 3.234, "youngs_modulus_gpa": 84.941, "mean_coordination": 5.029, "mean_bond_length_angstrom": 1.852, "formation_energy_ev_per_atom": -3.172, "static_dielectric_constant": 12.755, "refractive_index": 2.038, "tauc_gap_ev": 4.299, "bulk_modulus_gpa": 65.371, "shear_modulus_gpa": 33.091, "electronic_dielectric_constant": 3.959, "hse06_gap_between_levels_at_gamma_ev": 4.107, "failures": [], "structure_from_the_learned_potential": {"cubic_cell_side_angstrom": 10.951, "positions_angstrom": {"O": [[2.865, 7.746, 7.4], [7.911, 1.006, 4.871], [2.319, 4.287, 10.605], [3.763, 6.399, 0.151], [4.635, 2.923, 9.37], [5.237, 4.446, 0.667], [7.047, 3.617, 8.942], [4.237, 5.551, 2.905], [10.457, 9.712, 2.274], [6.804, 10.022, 6.623], [1.614, 0.261, 1.322], [10.941, 7.257, 3.33], [0.096, 1.177, 3.691], [1.927, 5.488, 2.168], [7.908, 0.999, 10.4], [0.097, 9.818, 10.439], [10.514, 1.344, 0.136], [10.352, 3.263, 5.833], [9.461, 4.794, 7.837], [10.884, 8.632, 8.045], [5.296, 3.445, 4.196], [0.516, 3.01, 1.603], [4.338, 8.692, 9.604], [0.859, 0.104, 8.253], [1.952, 8.968, 2.689], [5.737, 1.405, 2.416], [1.336, 1.479, 6.26], [9.504, 3.296, 10.265], [6.362, 1.361, 7.742], [7.125, 10.252, 1.333], [2.681, 2.568, 4.452], [3.381, 0.079, 3.309], [8.933, 1.203, 1.858], [5.358, 3.545, 6.884], [9.353, 5.69, 5.311], [7.748, 3.186, 0.996], [5.133, 6.285, 6.013], [3.884, 9.723, 1.079], [8.146, 5.582, 0.099], [5.495, 10.938, 10.303], [8.192, 7.565, 2.764], [4.077, 9.767, 6.313], [3.765, 1.057, 7.588], [2.674, 3.689, 7.308], [1.387, 2.22, 9.504], [6.759, 5.169, 2.337], [7.497, 9.29, 9.856], [9.814, 10.564, 6.522], [3.172, 5.171, 5.077], [9.473, 7.454, 10.159], [4.169, 5.573, 8.602], [0.923, 4.131, 3.91], [7.427, 2.778, 3.435], [5.408, 7.655, 3.082], [1.687, 7.024, 9.628], [7.322, 6.38, 8.853], [5.285, 1.155, 5.179], [0.741, 7.658, 0.863], [8.937, 8.481, 5.187], [3.837, 2.998, 2.334], [1.375, 9.554, 6.098], [7.231, 9.962, 3.755], [6.385, 7.552, 0.738], [9.331, 4.921, 2.462], [7.819, 3.716, 6.083], [2.845, 10.829, 9.959], [0.166, 5.124, 0.332], [3.07, 7.914, 4.827]], "Si": [[2.807, 8.806, 6.148], [7.046, 10.602, 10.675], [2.717, 10.242, 2.079], [5.838, 2.765, 8.269], [0.213, 9.982, 7.174], [9.288, 4.389, 6.261], [8.075, 4.74, 1.466], [8.851, 2.017, 0.291], [0.491, 8.402, 2.3], [4.158, 10.062, 10.457]], "Ti": [[9.301, 7.108, 4.188], [0.705, 2.415, 4.905], [8.225, 10.184, 5.614], [1.083, 0.33, 10.081], [0.076, 8.159, 9.785], [5.23, 6.245, 1.487], [1.793, 6.081, 0.412], [5.808, 3.373, 2.385], [4.105, 1.654, 3.747], [7.411, 0.776, 2.967], [4.354, 6.709, 4.5], [10.778, 0.56, 2.045], [5.235, 0.156, 6.724], [6.776, 2.613, 5.16], [7.662, 7.48, 10.205], [6.843, 8.651, 2.454], [8.299, 4.807, 9.234], [0.444, 3.276, 10.722], [2.265, 1.938, 7.74], [0.182, 4.663, 2.312], [3.41, 7.264, 9.014], [2.855, 4.264, 3.484], [4.064, 4.431, 10.196], [4.052, 4.804, 6.764]]}}, "structure_relaxed_by_dft": {"cubic_cell_side_angstrom": 10.893, "positions_angstrom": {"O": [[2.858, 7.519, 7.349], [7.93, 0.921, 4.799], [2.283, 4.18, 10.683], [3.628, 6.402, 0.276], [4.571, 2.949, 9.349], [5.178, 4.422, 0.717], [6.906, 3.462, 8.844], [4.189, 5.548, 2.965], [10.459, 9.743, 2.168], [6.753, 9.87, 6.574], [1.562, 0.426, 1.252], [0.026, 7.486, 3.536], [0.251, 1.112, 3.803], [1.811, 5.349, 2.311], [7.806, 0.96, 10.263], [0.895, 9.459, 10.339], [10.375, 1.186, 0.039], [10.401, 3.067, 5.981], [9.443, 4.709, 7.815], [10.607, 8.39, 8.066], [5.31, 3.365, 4.265], [0.306, 2.801, 1.628], [3.989, 8.797, 9.5], [0.223, 0.013, 8.306], [2.033, 8.93, 2.421], [5.653, 1.432, 2.32], [1.636, 1.442, 6.611], [9.421, 3.196, 10.146], [6.635, 1.62, 7.127], [6.927, 10.156, 1.167], [2.792, 2.559, 4.676], [3.274, 0.114, 3.254], [8.859, 1.148, 1.817], [5.331, 3.785, 6.841], [9.663, 5.554, 5.236], [7.75, 3.167, 0.99], [5.202, 6.414, 5.953], [3.818, 10.085, 0.824], [8.149, 5.519, 0.032], [5.431, 0.091, 9.883], [8.261, 7.516, 2.566], [3.908, 9.883, 6.674], [4.353, 1.512, 7.553], [2.742, 3.848, 7.45], [1.258, 2.267, 9.358], [6.743, 5.151, 2.325], [7.281, 9.198, 9.621], [9.719, 10.26, 6.245], [3.141, 5.303, 5.165], [9.329, 7.773, 10.47], [4.263, 5.668, 8.722], [0.928, 3.873, 3.99], [7.39, 2.694, 3.417], [5.42, 7.633, 3.009], [1.551, 6.739, 9.608], [7.385, 6.303, 8.725], [5.317, 0.906, 4.964], [0.603, 7.42, 0.991], [8.573, 8.152, 5.134], [3.751, 3.039, 2.44], [1.331, 9.428, 6.288], [7.238, 9.872, 3.613], [6.299, 7.444, 0.642], [9.281, 4.96, 2.503], [7.887, 3.792, 5.886], [2.814, 0.332, 9.473], [0.091, 4.963, 0.43], [3.193, 8.128, 4.842]], "Si": [[2.804, 8.777, 6.276], [6.897, 10.522, 10.46], [2.677, 10.323, 1.929], [5.647, 2.648, 8.039], [0.008, 9.731, 7.184], [9.392, 4.316, 6.234], [8.057, 4.737, 1.436], [8.754, 1.944, 0.238], [0.503, 8.407, 2.295], [3.983, 10.305, 10.117]], "Ti": [[9.263, 6.942, 4.091], [0.861, 2.236, 5.131], [8.111, 9.961, 5.439], [0.919, 0.33, 9.901], [0.066, 7.979, 9.802], [5.157, 6.215, 1.506], [1.715, 5.954, 0.536], [5.802, 3.359, 2.464], [4.081, 1.629, 3.734], [7.335, 0.801, 2.935], [4.356, 6.801, 4.464], [10.75, 0.663, 2.091], [5.328, 0.13, 6.604], [6.808, 2.533, 5.28], [7.601, 7.436, 10.091], [6.877, 8.566, 2.301], [8.172, 4.648, 9.13], [0.37, 3.211, 10.655], [2.594, 2.136, 7.944], [0.146, 4.425, 2.422], [3.27, 7.223, 9.079], [2.847, 4.238, 3.646], [4.019, 4.405, 10.203], [4.094, 5.07, 6.82]]}}, "run_times": ["melt and quench on the learned potential PET-MAD-S 1.6 (with VASP's single points, to correct its pressure), 6 runs (99 to 102 atoms): 4,662 to 12,256 s each on 4 vCPUs (AMD EPYC, Intel Xeon).", "r²SCAN+rVV10 relaxation in VASP, 6 runs (99 to 102 atoms): 887 to 6,123 s each on 16 vCPUs (AMD EPYC, Intel Xeon).", "r²SCAN response to a field in VASP, 3 runs (99 to 102 atoms): 1,934 to 2,426 s each on 16 vCPUs (AMD EPYC).", "r²SCAN+rVV10 force constants in VASP, 3 runs (99 to 102 atoms): 793 to 895 s each on 16 vCPUs (AMD EPYC).", "r²SCAN+rVV10 elastic constants in VASP, 5 runs (99 to 102 atoms): 1,428 to 3,870 s each on 16 vCPUs (AMD EPYC).", "HSE06 levels in VASP, 3 runs (99 to 102 atoms): 264 to 302 s each on 16 vCPUs (AMD EPYC).", "r²SCAN optical spectrum in VASP, 3 runs (99 to 102 atoms): 845 to 1,176 s each on 16 vCPUs (AMD EPYC)."]}